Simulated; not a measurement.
{"formula": "Cu3ZnCo4O12", "space_group": "Im-3", "property": "band gap", "method": {"name": "HSE06, without phonons or spin–orbit coupling", "program": "dft", "known_error": "In our tests HSE06 left no gap in two magnets that are measured to have one of about 1 eV or more."}, "notes": ["The calculation keeps the crystal's symmetry, so it could miss a gap that needs orbitals or charges to order, or atoms to pair.", "The remaining notes are on the crystal's structure and ground state.", "r²SCAN binds monovalent Cu in oxides too weakly against divalent Cu and the metal, by about 0.1 eV for each Cu atom in our test against measurement. So it makes Cu₂O unstable against CuO and Cu, though the real one is stable.", "r²SCAN+U can choose the wrong magnetic order, or give one to a crystal that really has none."], "caution": "Some of these results are doubtful; see the notes after them.", "values": {"band_gap_eV": 0.0, "sizes_of_the_largest_moments_within_atomic_spheres_μB": {"O": 0.16}}, "structure": {"cell": {"a": 7.043}, "sites": [["Cu", "6b", 0, 0.5, 0.5], ["Zn", "2a", 0, 0, 0], ["Co", "8c", 0.25, 0.25, 0.25], ["O", "24g", 0, 0.173, 0.306]], "relaxed_in": "r²SCAN+U (U = 2.3 eV on Co)", "starting_structure": "a calculated one from the Alexandria database"}, "ground_state": {"method": "r²SCAN+U", "program": "dft", "energy_above_hull_meV_per_atom": 134, "band_gap_eV": 0.0, "magnetic_order": "ferromagnetic"}, "notes_on_the_results": {"notes": ["It isn't counted as a half-metal in HSE06: the majority spin has a gap of 1.70 eV, but the Fermi level lies at or beyond its lower edge.", "HSE06's run for the gap ends with other moments than the ground state's: the net moment per formula unit goes from 0.38 to 0.99 μB.", "The remaining notes are on the crystal's structure and ground state.", "One compound that might be among its lowest competing phases, Cu₅Co₁₉O₃₂ (structure by analogy, space group R3m, with 56 atoms in its primitive cell), went uncalculated, so the energy above the hull may be too low.", "The ground state's Fermi level lies about 0.3 eV below a gap of about 0.4 eV, with 1 hole between them for every 20 atoms.", "The crystal comes out as a metal with its U, which suits insulators: a U favours moments, and an order of charges or orbitals that would open a gap can be missed."]}, "run_times": {"this_property": ["HSE06 single point with band energies (20 atoms, 108 k-points, bands at 8 k-points, spin-polarised): 3.6 min on 16 vCPUs (Intel Xeon).", "PBEsol+U single point (20 atoms, 16 k-points, spin-polarised): 9 s on 4 vCPUs (Intel Xeon).", "HSE06 single point (20 atoms, 108 k-points, spin-polarised): 95 s on 16 vCPUs (AMD EPYC).", "Together these used 84 vCPU-minutes."]}}